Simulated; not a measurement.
{"formula": "Cs2MgNp2S6", "space_group": "C2/m", "property": "band gap", "method": {"name": "HSE06, without phonons or spin–orbit coupling", "program": "dft", "known_error": "We have no test on such magnets, and in our tests on four magnetic dioxides of actinides HSE06 missed the measured gap by 0.3 eV on average."}, "notes": ["Whether the gap is direct is judged in the zone of the magnetic cell, which is twice as large as the crystal's primitive cell and folds its bands.", "HSE06 with spin–orbit coupling isn't set up here for magnets.", "Spin–orbit coupling, which is left out, splits a partly filled f shell, and may change this gap markedly.", "The remaining notes are on the crystal's structure and ground state.", "A partly filled 5f shell has several states in r²SCAN, and a calculation can end in one that is up to 0.1 eV per atom above the lowest, with another gap and another ranking of the magnetic orders.", "The ground state's moments on neptunium are the spins alone, without the orbital moments that spin–orbit coupling brings. The real moments on neptunium, and their order, may be quite different, or they may vanish.", "r²SCAN puts the filled 5f levels of neptunium too high and the empty ones too low, so the real gap may be much wider than r²SCAN's.", "r²SCAN+rVV10 can choose the wrong magnetic order, or give one to a crystal that really has none."], "structure": {"cell": {"a": 6.862, "b": 11.864, "c": 8.456, "beta": 105.34}, "sites": [["Cs", "4g", 0, 0.1647, 0], ["Mg", "2c", 0, 0, 0.5], ["Np", "4h", 0, 0.3336, 0.5], ["S", "4i", 0.272, 0, 0.3253], ["S", "8j", 0.2237, 0.1663, 0.6763]], "relaxed_in": "r²SCAN+rVV10", "starting_structure": "a calculated one from the Alexandria database"}, "values": {"band_gap_eV": 2.57, "gap_type": "direct", "least_direct_gap_eV": 2.57, "band_gap_with_spin_orbit_eV": null}, "ground_state": {"method": "r²SCAN+rVV10", "program": "dft", "energy_above_hull_meV_per_atom": 0, "band_gap_eV": 1.14, "magnetic_order": "antiferromagnetic"}, "run_times": {"this_property": ["HSE06 single point with band energies, with its SCF unconverged (22 atoms, 12 k-points, bands at 7 k-points, spin-polarised): 2.2 min on 32 vCPUs (Intel Xeon).", "HSE06 single point with band energies, 2 runs (22 atoms, 12 k-points, bands at 7 k-points, spin-polarised): 10 to 28 min each on 32 vCPUs (Intel Xeon).", "PBEsol+U single point, with its SCF unconverged (22 atoms, 6 k-points, spin-polarised): 45 s on 4 vCPUs (AMD EPYC).", "PBEsol+U single point, 2 runs (22 atoms, 6 k-points, spin-polarised): 20 s to 2.5 min each on 4 vCPUs (AMD EPYC).", "PBEsol+U search for the lowest filling of the orbitals (22 atoms, 6 k-points, spin-polarised, light settings): 3.8 min on 4 vCPUs (AMD EPYC).", "Together these used 22 vCPU-hours."]}}